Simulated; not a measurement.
{"formula": "Mn2CoSn", "space_group": "Imm2", "property": "dilute substitutional solute", "of": {"solute": "Nb"}, "method": {"name": "r²SCAN supercell, relaxed in a fixed cell and corrected for its strain", "program": "dft", "known_error": "In pure non-magnetic metals, plain r²SCAN missed 22 measured heats of solution by 0.13 eV on average and up to 0.5, 32 changes of volume by 0.6 Å³ and up to 3.8, with transition metals' the worst, and 18 bindings with a vacancy by 0.07 eV and up to 0.2, and all three heats at saturation were 0.3 to 0.7 eV too high; no compound was checked; no magnet was checked in this functional."}, "notes": ["One atom of Nb took the place of one of Co or Sn or Mn in an antiferromagnetic supercell of 64 atoms that repeats every 10.8 Å, and the atoms were relaxed in the fixed cell. Each of four unlike sites was calculated.", "An element's sites are numbered in the order in which the structure lists them.", "The values leave out spin–orbit coupling.", "The remaining notes are on the crystal's structure and ground state.", "r²SCAN puts the magnetic metals Cr, Fe and Co too low in energy beside many of their compounds, so one that has been made can seem unstable, most of all where that element is among its competing phases. r²SCAN puts grey tin, the reference for Sn, about 0.1 eV per atom too far below white tin, the metal (against the real difference in Mehl et al., arXiv:2010.07168). So a metal's formation energy can be about 0.1 eV too high for each Sn atom, as our fit to measured intermetallics also finds, with a wide scatter. That changes its energy above the hull only where elemental Sn is a competing phase.", "r²SCAN can give a metal moments that are too large, or that the real one lacks, and can choose the wrong order.", "r²SCAN's large moments on Mn made several metals' volumes over 5% too large in our tests."], "caution": "The crystal's structure or ground state is in some doubt; see the notes after the results.", "values": {"replaces": "Co", "heat_of_solution_from_its_element_eV": -0.51, "chemical_potential_of_the_replaced_atom_for_that_heat_from_its_element_eV": -0.48, "heat_of_solution_at_saturation_eV": -0.09, "change_of_volume_Å3_per_solute_atom": 9.3, "solute_moment_μB": 0.6}, "structure": {"cell": {"a": 3.53, "b": 4.175, "c": 8.188}, "sites": [["Mn", "2a", 0, 0, 0], ["Mn", "2b", 0, 0.5, 0.2531], ["Co", "2a", 0, 0, 0.515], ["Sn", "2b", 0, 0.5, 0.7606]], "relaxed_in": "r²SCAN", "starting_structure": "a calculated one from the Materials Project"}, "ground_state": {"method": "r²SCAN", "program": "dft", "energy_above_hull_meV_per_atom": 142, "magnetic_order": "antiferromagnetic"}, "notes_on_the_results": {"notes": ["Its heat of solution on Co is −0.51 eV, counted from bcc Nb (space group Im-3m), so dissolving it gives off heat. By these energies the host lies above a mixture of other phases, and so can't grow in equilibrium. The conditions that those would set stand in for its growth, and of them the one that favours the solute most is taken, with a chemical potential, counted from the element at 0 K, of −0.48 eV for Co, in equilibrium with elemental Sn, solid Mn₂Co from our own calculations and solid Mn₃Sn₂ from the Materials Project. The heat would be −0.26 eV on Sn, 0.02 eV on Mn2 and 0.06 eV on Mn1, in the growth that favours each. So those differences needn't be site preferences. The Nb prefers the site of Co to that of Sn by 0.25 eV where the host is grown poorest in Co or Sn, and the site of Sn to that of Co by 0.10 eV where it is poorest in Mn. At saturation the heat on Co is −0.09 eV, with chemical potentials, counted from the elements at 0 K, of −0.42 eV for Nb and −0.48 eV for Co, in equilibrium with elemental Sn, solid Mn₂Co from our own calculations, solid Mn₃Sn₂ from the Materials Project and solid NbCoSn from the Materials Project. That heat depends on how stable solid Mn₂Co really is, for which only a predicted structure was used. With little or no cost even then, it may dissolve far beyond the dilute limit, or form a compound that isn't listed. The host lies 142 meV per atom above its competing phases of other formulas, and is taken as level with them for the chemical potentials, which is a convention: setting them by the host and some of those phases could move a heat by many times that much.", "With the Nb on Co, relaxing moves the nearest atoms: 8 Mn by 0.05 Å outwards on average; 4 Sn by 0.05 Å outwards on average. The Nb ends 0.02 Å off the site, and as nearest neighbours has 8 Mn at 2.73 to 2.99 Å and 4 Sn at 2.80 to 2.93 Å. By the cell's stress and the host's bulk modulus, each atom of Nb would swell the crystal by 9.3 Å³, or 62% of a mean atom's volume. For the fixed cell's strain, 0.02 eV has been taken off its energy there. For a large misfit, larger cells changed the heats by up to 0.2 eV in our three tests, and may change them by more. The Nb has a moment of 0.60 μB. A real solute's may fluctuate or be screened, which this calculation can't show, and its size and heat depend on it. The cell has a net moment of 2.85 μB, along the solute's.", "On Sn the Nb would change the volume by −3.1 Å³, has a moment of 0.84 μB, and has 8 Mn at 2.66 to 2.88 Å and 4 Co at 2.70 to 3.04 Å. On Mn2 it would change the volume by +4.9 Å³, has a moment of 0.10 μB, and has 4 Co at 2.62 to 3.33 Å, 4 Mn at 2.74 to 2.86 Å and 4 Sn at 2.81 Å. On Mn1 it would change the volume by +4.2 Å³, has a moment of 0.34 μB, and has 4 Mn at 2.72 to 2.90 Å, 4 Co at 2.76 Å and 4 Sn at 2.82 to 2.93 Å.", "No site between the atoms was calculated. Each cell was relaxed again after the Nb had been pushed 0.3 Å off its place, so that no symmetry could hold it. That gained no more than 0.02 eV. A lower form may still have been missed. Zero-point motion and the entropy of vibrations are left out.", "The remaining notes are on the crystal's structure and ground state.", "The crystal's relaxation began in space group F-43m with 4 atoms in the primitive cell, and didn't keep that symmetry.", "Against the structure on which the magnetic orders were first compared, the lowest one's relaxation strains the crystal by up to 26.4% and shifts atoms by up to 0.05 Å."]}, "run_times": {"this_property": ["Choice of a supercell: 2 s on 16 vCPUs (AMD EPYC).", "r²SCAN single point (8 atoms, 1,152 k-points, spin-polarised): 22 s on 16 vCPUs (AMD EPYC).", "r²SCAN single point, 14 runs (spin-polarised): from 15 s (8 atoms, 1,152 k-points) to 4.7 min (64 atoms, 144 k-points) on 16 vCPUs (AMD EPYC), summing to 26 min.", "r²SCAN relaxation in a fixed cell, 12 runs (64 atoms, 16 k-points, spin-polarised): from 84 s (4 steps) to 3.7 min (6 steps) on 16 vCPUs (AMD EPYC), summing to 27 min.", "Together these used 14 vCPU-hours.", "Its runs, timed or not, include those on the perfect crystal, but not any shared ones behind its elements' energies and its competing phases."]}}